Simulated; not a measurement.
{"formula": "HgIn3F3", "space_group": "P2_1/m", "property": "orbital make-up of the electronic states", "method": {"name": "r²SCAN+rVV10, with Löwdin's projections of the states", "program": "our DFT code", "known_error": "In our tests on 61 crystals, our DFT code and VASP agreed within 0.05 eV on a centre and 1 point on a share nine times in ten, but another choice of orbitals often changes a share by 10 to 60% of itself, and typically moves a centre by 0.1 eV, or by 0.3 for an early metal's d and 0.7 for a metal's p."}, "notes": ["Our DFT code projects the states on free atoms' orbitals, made orthogonal by Löwdin's method, and our own script averages over energy, so counts and shares are approximate.", "A shell's centre is the mean energy of the middle 80% of its filled states, over all its element's atoms, and its marks are the means around their 10% and 90% points. Its count includes its share of the bonds, so a formally empty shell has one too.", "What a shell has below the lowest energy that is counted, as in the 2s bands of N, O and F, is left out, so its count can be short.", "Energies are from the Fermi level, and states are counted down to −12 eV, or −17 for Hg 5d and In 5s. A shell may have gaps between its marks, so its centre is a mean and needn't be a level. Weight in a distant band can pull a mark far out, and the centre too.", "Densities of states are of both spins, and are converged to about 5%, except beside narrow peaks and in dips. Those at the Fermi level are averaged over about 0.1 eV, so beside a steep edge they take in its tail.", "The rest of the states lies in shells that aren't named, such as most elements' outer s, or in no orbital, as between the atoms. Most metals' empty p shells aren't projected on, so their neighbours' counts and shares take in part of that weight.", "These states are calculated without spin–orbit coupling, which would split Hg 5d and In 5p."], "caution": "The crystal's structure or ground state is in some doubt; see the notes after the results.", "values": {"filled_shells": {"Hg 5d": {"electrons_per_atom": 9.9, "centre_eV": -7.65, "lower_mark_eV": -8.0, "upper_mark_eV": -7.3}, "In 5s": {"electrons_per_atom": 1.4, "centre_eV": -4.33, "lower_mark_eV": -8.5, "upper_mark_eV": -1.1}, "In 5p": {"electrons_per_atom": 1.1, "centre_eV": -4.6, "lower_mark_eV": -7.8, "upper_mark_eV": -1.0}, "F 2p": {"electrons_per_atom": 5.5, "centre_eV": -6.56, "lower_mark_eV": -8.2, "upper_mark_eV": -5.0}}, "states_at_the_fermi_level_per_eV_per_atom": 0.27, "mean_states_per_eV_per_atom_in_ranges_from_the_fermi_level": {"−1.5 to 0 eV": 0.14, "−0.3 to 0 eV": 0.17, "0 to 0.3 eV": 0.29, "0 to 1.5 eV": 0.24}, "shares_at_the_fermi_level_percent": {"In 5p": 58, "In 5s": 17, "F 2p": 8, "the rest": 17}, "states_at_the_fermi_level_per_eV_per_atom_of_its_element": {"Hg 5d": 0.008, "In 5s": 0.11, "In 5p": 0.37, "F 2p": 0.048}}, "structure": {"cell": {"a": 8.663, "b": 3.839, "c": 9.909, "beta": 117.95}, "sites": [["Hg", "2e", 0.0154, 0.25, 0.2934], ["In", "2e", 0.2168, 0.25, 0.6377], ["In", "2e", 0.3611, 0.25, 0.3071], ["In", "2e", 0.7003, 0.25, 0.9929], ["F", "2e", 0.3876, 0.25, 0.9069], ["F", "2e", 0.4815, 0.25, 0.5789], ["F", "2e", 0.6173, 0.25, 0.2969]], "relaxed_in": "r²SCAN+rVV10", "starting_structure": "a calculated one from the Alexandria database"}, "ground_state": {"method": "r²SCAN+rVV10", "program": "our DFT code", "energy_above_hull_meV_per_atom": 87, "magnetic_order": "none"}, "notes_on_the_results": {"notes": ["Within 1.5 eV of the Fermi level the density of states, per eV and atom and averaged over about 0.1 eV, is highest (0.31) at the upper end of that range. Within 1.5 eV of the Fermi level it is lowest (0.095) at −0.95 eV.", "The remaining notes are on the crystal's structure and ground state.", "The crystal's relaxation moved far from the starting structure."]}, "run_times": {"this_property": ["Our DFT code, r²SCAN+rVV10 single point with density of states (14 atoms, 180 k-points, 1,224-point k-mesh for the density of states): 1.7 min on 16 vCPUs (Intel Xeon)."]}}